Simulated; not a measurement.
{"formula": "Co2Ge3Se3", "space_group": "R-3", "property": "orbital make-up of the electronic states", "method": {"name": "r²SCAN, with Löwdin's projections of the states", "program": "our DFT code", "known_error": "In our tests on 61 crystals, our DFT code and VASP agreed within 0.05 eV on a centre and 1 point on a share nine times in ten, but another choice of orbitals often changes a share by 10 to 60% of itself, and typically moves a centre by 0.1 eV, or by 0.3 for an early metal's d and 0.7 for a metal's p."}, "notes": ["Our DFT code projects the states on free atoms' orbitals, made orthogonal by Löwdin's method, and our own script averages over energy, so counts and shares are approximate.", "A shell's centre is the mean energy of the middle 80% of its filled states, over all its element's atoms, and its marks are the means around their 10% and 90% points. Its count includes its share of the bonds, so a formally empty shell has one too.", "Energies are from the valence-band top, and states are counted down to −12 eV, or −17 for Ge 4s, Ge 4p and Se 4p. A shell may have gaps between its marks, so its centre is a mean and needn't be a level. Weight in a distant band can pull a mark far out, and the centre too.", "The shares of the highest filled and the lowest empty state are means over any states that are degenerate with them. Those within 0.3 eV can differ, since a flatter band nearby can outweigh that state.", "The rest of the states lies in shells that aren't named, such as most elements' outer s, or in no orbital, as between the atoms. Most metals' empty p shells aren't projected on, so their neighbours' counts and shares take in part of that weight.", "These states are calculated without spin–orbit coupling, which would split Se 4p."], "values": {"filled_shells": {"Co 3d": {"electrons_per_atom": 7.9, "centre_eV": -1.88, "lower_mark_eV": -3.9, "upper_mark_eV": -1.0}, "Ge 4s": {"electrons_per_atom": 1.6, "centre_eV": -8.23, "lower_mark_eV": -11.0, "upper_mark_eV": -3.6}, "Ge 4p": {"electrons_per_atom": 2.4, "centre_eV": -3.64, "lower_mark_eV": null, "upper_mark_eV": -1.2}, "Se 4p": {"electrons_per_atom": 4.3, "centre_eV": -3.91, "lower_mark_eV": -7.4, "upper_mark_eV": -1.3}}, "shares_within_0.3_eV_of_the_valence_band_top_percent": {"Se 4p": 40, "Ge 4p": 28, "Co 3d": 24, "Ge 4s": 2, "the rest": 6}, "shares_within_0.3_eV_of_the_conduction_band_bottom_percent": {"Co 3d": 52, "Se 4p": 16, "Ge 4p": 14, "Ge 4s": 11, "the rest": 7}, "shares_of_the_highest_filled_state_percent": {"Se 4p": 46, "Ge 4p": 26, "Co 3d": 22, "the rest": 6}, "shares_of_the_lowest_empty_state_percent": {"Co 3d": 57, "Se 4p": 15, "Ge 4p": 10, "Ge 4s": 10, "the rest": 7}}, "structure": {"cell": {"a": 11.719, "c": 14.382}, "sites": [["Co", "6c", 0, 0, 0.2499], ["Co", "18f", 0.0009, 0.5001, 0.2517], ["Ge", "18f", 0.004, 0.167, 0.8396], ["Ge", "18f", 0.0575, 0.7864, 0.4433], ["Se", "18f", 0.0186, 0.1803, 0.3344], ["Se", "18f", 0.0541, 0.601, 0.6006]], "relaxed_in": "r²SCAN", "starting_structure": "a calculated one from the Materials Project"}, "ground_state": {"method": "r²SCAN", "program": "our DFT code", "energy_above_hull_meV_per_atom": 0, "magnetic_order": "none"}, "notes_on_the_results": {"notes": ["Part of Ge 4p lies far down, among the s bands, which pull its lower mark down to −10.2 eV, so that isn't given as a value.", "The remaining notes are on the crystal's structure and ground state.", "At its size, the gap in r²SCAN is typically 20 to 40% too narrow, by our tests, and can be under half the real one."]}, "run_times": {"this_property": ["Our DFT code, r²SCAN single point with density of states (32 atoms, 4×4×4 k-mesh, 7×7×7 k-mesh for the density of states): 79 s on 16 vCPUs (AMD EPYC)."]}}